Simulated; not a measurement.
{"film": "Ir", "face": "Ir(111)", "precursor": "IrF6", "co_reactants": ["CH3CH2I", "H2"], "about": "A calculated cycle of thermal atomic layer deposition (ALD), in growth on one face of the film itself, so it says nothing of nucleation on another material. Its values are calculated, and use a measurement only where they say so. The precursor and the process may never have been tried, and volatility wasn't calculated. * marks an adsorbed species, (g) a gas and (s) a solid. Formulas show which atoms are joined, and no multiple bonds.", "caveat": "In rev-vdW-DF2's tests of this slab with Cl, CO and an adatom, a finer k-mesh than the energies' moved an energy of adsorption by up to 0.02 eV (1.0%), a wider cell (where the site was the same) by 0.05 eV (2.3%), and more held layers by 0.06 eV (2.9%), where the percentages are of those energies' mean size.", "series": ["Thermal ALD on Ir(111) with CH3CH2I and then H2, in which the metal's precursor changes", "Thermal ALD on Ir(111) from IrF6, in which the co-reactant changes", "Thermal ALD from IrF6 and CH3CH2I and then H2, in which the film or its face changes"], "conditions": "IrF6 at 10 Pa for 2 s, then CH3CH2I at 100 Pa for 10 s, then H2 at 100 Pa for 10 s, each followed by 5 s in vacuum.", "method": {"slab": "The slab was cut from the crystal at rev-vdW-DF2's lattice (a = 3.859 Å), and is 11.1 Å thick, with its lowest 67% of atoms held.", "dft": "Plane-wave PAW DFT in our DFT code. Each adsorbed fragment and each step was calculated alone on a slab about 11 to 14 Å wide. Learned potentials proposed poses and paths, and rev-vdW-DF2 gave the structures and the adsorbates' harmonic vibrations. r²SCAN+rVV10, optB88-vdW and RPBE are single points on those. optB88-vdW is close kin to rev-vdW-DF2, so their agreement shows little. RPBE has no dispersion, and can leave a molecule unbound on those structures, which acts as a false barrier to its landing, so its kinetics means little for bulky precursors.", "network": "The steps were listed by rule: the loss of each ligand, the scissions of small fragments, chosen transfers of H and of ligands, and the ways to volatile products. A step outside that list may be faster. A metal complex or silane that any of our cycles doses is taken only in the pose in which it lands, even where a step makes it on the face. Some have a form that is lower by 0.2 to about 2 eV, so such a step can be far too slow. A larger ligand breaks down only by the one or two routes that a rough search with the learned potential PET-MAD found easiest, and takes H in one order. That choice matters: for one Ru precursor, adding other cycles' carbon fragments cut the growth 7 to 600 times, and the precursor's own deposition thousands of times.", "rates": "Harmonic transition-state theory, on the adsorbates' own modes less a saddle's lowest, with those under 50 cm⁻¹ raised to that, and ideal gases with their full entropy. There's no tunnelling, and equivalent paths count once. Diffusion and a molecule's landing in its adsorbed state are assumed to have no barrier. An atom joins or leaves a solid, with no barrier, as a bare adatom. On a flat face a lone one usually lies well above the solid, so the last ligand may leave more easily at a real step or island. A metal atom can also do so with one of the face's O, as at a kink, and in a further run with one halogen. Either can give etching, which may or may not be real. Where DFT's layers of a compound film's own elements, or of Al or Zn, gather into islands, atoms also pass straight between those and the solids, which can speed etching as well as growth, though a step's values are a lone adatom's. Other atoms first have to leave theirs.", "simulation": "Our own mean-field rate equations, with 15 sites a nm² and nothing fitted to measurements, ran from the clean face for up to 100 cycles. Residues can go on building up for thousands, so even a growth that isn't marked as still changing may later fall, or stop. By-products never return, one with a metal, Si or B but no C or H leaves no faster than its vapour pressure in that functional allows (where it isn't also a reactant, and the calculated solids and 100 Pa of O2 can make it up; RPBE's is often many powers of ten above the others', and can give false etching), and the face keeps its structure. In a cycle, residues stay on top and block the face, and a solid that their chemical potentials favour is only noted. The precursor was also run by itself, on the steps that all its cycles on this face share, and once more with its metal's carbides, nitrides, oxides and phosphides free to grow and one atomic layer of the film within reach. Any carbon of its own can also become graphite, with no barrier, in a third such run, and in no other. In those three its own O, and its N except on a nitride, are crowded as its other fragments are. No other solid has a surface of its own, so the model can miss the growth of an oxide that ends a real window. The cycles ended sooner only where they repeated exactly, or were very slow to integrate. Any others are marked as still changing if their deposit varied by over 5% plus 0.005 atoms a nm² in the last 30, unless they swing. A swing's mean can depend on the time steps. Bare foreign adatoms that are under 1e-20 a site name no solid, unless the face also holds islands of them, or bare carbon chains.", "crowding": "A fragment's binding weakens as in DFT's layers of it, or of one with the same two or more atoms other than H, and steeply beyond the densest, which a small cell can make too sharp for a large ligand. Any other, and NH3, is raised by the layer's spreading pressure times its van der Waals footprint, and if it's volatile by at most its binding. Any attraction in DFT's layers is left out, unless single atoms gather into islands. A gas with a calculated vapour pressure counts as volatile above 1e-4 Pa, a sharp switch that can itself start or stop the growth. Only this cycle's own layers lend their curves, so another cycle on this face may crowd the same fragment differently. A molecule that may lie on top of the layer takes almost no room, so one that evaporates slowly can pile up past a layer. A metal complex's saddle is raised as its reactants are, and any other by the mean of its two sides. There are no hydrogen bonds between unlike species, so NH3 and H2O are hindered too much. In 5678 of our rev-vdW-DF2 calculations of a fragment or a saddle in a layer of another, made after this rule was chosen, the mean rise was 0.52 eV, and 0.80 eV by this rule, whose mean error was 0.50 eV (77% of the rises' mean size). 40% of those layers were of O, CO, Cl or F, and 75% on pure metals. A full layer can jam, since a step's products need their whole size in it, which can give a false lack of growth. Growth can be very sensitive to those sizes: making one residue 7% smaller cut one cycle's a hundredfold, and giving fragments that differ only in H their own sizes, in place of one, moved some onsets by over 200 K, in several functionals alike. The model also assumes that H crowds only H, that bare metal atoms crowd only each other, that a co-reactant's own O, N, halogen, Si, B, Al or Zn species crowd only each other (but for O beside a halide or oxide precursor), and that all the rest crowd each other. In DFT's layers those groups do crowd each other. The assumption stands in for a real layer's defects and for reactions on top of it, so the groups' amounts can add up to more than a real face holds. One further run has a single group. Where a layer was calculated in two cells, and its lone fragment binds more strongly in the wider one than in the narrower, that gain is left out, as is any smaller repulsion."}, "checks_against_measurements": ["This model missed our pass mark against published processes (70% of each outcome right, and temperatures within 50 K, better than guessing their median and 75% in order). So did an earlier version, whose cases guided its changes. It ran at its own doses, on flat faces, and is fitted to no case, but wasn't built blind to any. Growth counted, self-limited or not, at any temperature that the paper tried, unless one foreign solid stayed favoured. The figures are rev-vdW-DF2's. Its new cases are too few for a pass. Of 6 processes that grew the metal, it grew it in 3, but all of those are just old cases with one more dose. In 6 that grew an oxide or a nitride, it grew no metal, but nothing else either. For 7 precursors, its temperatures of decomposition were a mean 219 K from the published ones (42% of the absolute temperature; +162 K with its sign), or 120 K (23%; +40 K) if their carbon can become graphite, against 85 K for guessing their median. Many of the published ones are only upper bounds, and one is disputed. On the old cases, which are no test of the changes, it grew the metal in 19 of the 24 that did (RPBE in 4, and rev-vdW-DF2 in 2 if every adsorbate crowds every other), and wrongly in 3 of the 11 that didn't. It was off by 78 K (16%; +58 K) in 18 lowest reported temperatures of growth, against 47 K for guessing, and by 267 K (50%; +255 K) in 8 of decomposition, or 126 K (24%; +37 K) with graphite, against 86 K. Temperatures outside 50 to 650 °C count as those ends, and without graphite 9 of the 15 precursors didn't decompose below 650 °C. Most of the processes that grew the metal burn the ligands of Ru, Rh or Ir, and none confirms the model's growth from a chloride, or of a silicide or an aluminide.", "Against the tabulated enthalpies of 26 whole reactions of 12 precursors (halides, carbonyls and RuO₄), for each molecule of precursor, the mean absolute error was 1.57 eV (47% of the mean size) in rev-vdW-DF2, 1.59 (47%) in r²SCAN+rVV10, 1.94 (57%) in optB88-vdW and 1.76 (52%) in RPBE. Every one was too far uphill in every method, so the methods' spread doesn't show this error. VASP repeated three of them in all but RPBE, and was a further 0.05 to 0.36 eV uphill (2% to 13% of the error). In rev-vdW-DF2, 93 differences between them of over 0.3 eV (5.1 on average) were 15% off, and 95% had the right sign. So rev-vdW-DF2 missed our pass mark (0.5 eV and 15%). For 3 that burn two precursors' ligands, the mean absolute error was 5.53 eV (8.9% of the mean size) in rev-vdW-DF2, 4.46 (7.1%) in r²SCAN+rVV10, 5.67 (9.1%) in optB88-vdW and 4.88 (7.8%) in RPBE. So rev-vdW-DF2 missed our pass mark (the same).", "Against 15 barriers of small molecules on Ru, Rh, Ir and NiAl, derived from measurements (three are those of functionals that match molecular beams, one of them RPBE), the mean absolute error was 0.41 eV (46% of the mean size) in rev-vdW-DF2, 0.50 (55%) in r²SCAN+rVV10, 0.35 (39%) in optB88-vdW and 0.16 (18%) in RPBE. On average rev-vdW-DF2 put the 7 from the gas 0.56 eV (77%) too low, the 5 splittings on the surface 0.29 eV (31%) too low and the 3 recombinations 0.28 eV (22%) too high. In rev-vdW-DF2, 29 differences between them of over 0.2 eV (0.87 on average) were 58% off, and 86% had the right sign. So rev-vdW-DF2 missed our pass mark (0.2 eV and 25%, with differences under 50% off and 85% right in sign). RPBE met it. Trends between faces are barely tested. No measured case had a halogen, a precursor or a large ligand, or was on Mo or a silicide.", "Against 9 binding energies of H, O and small molecules on Ru, Rh and Ir, derived from measurements, the mean absolute error was 0.33 eV (29% of the mean size) in rev-vdW-DF2, 0.49 (43%) in r²SCAN+rVV10, 0.33 (29%) in optB88-vdW and 0.29 (25%) in RPBE. In rev-vdW-DF2, all of them were too strong. RPBE's error is mostly that of NH₃ and two alkanes, which it binds too weakly or not at all. In rev-vdW-DF2, 7 differences between them of over 0.2 eV (0.61 on average) were 25% off, and 100% had the right sign. So rev-vdW-DF2 missed our pass mark (0.2 eV and 25%, with differences under 50% off and 85% right in sign). Trends between faces are barely tested. No measured case had a halogen, a precursor or a large ligand, or was on Mo or a compound."], "this_network": {"fragments": 39, "steps": {"with a saddle": 45, "with no saddle on their lowest proposed path": 1, "with an estimated top": 2, "dropped, since a fragment of theirs falls apart by itself": 4}, "layers": 8}, "how_steps_are_given": "Each functional's list is the reaction energy and the barrier (electronic, in eV), and log10 of the rate constant per second at 200, 300 and 400 °C. All are for the bare face, and count from reactants that lie apart, so crowding changes them. A rate is the constant times each reactant's coverage, and a landing's is for one site at its dose's pressure. The bonds and the prefactor are rev-vdW-DF2's, and the prefactor goes with the electronic barrier at 300 °C. The lists of fastest steps rank only scissions, chosen transfers and desorption, and not additions or most other reverse steps, which may be faster.", "cycle": {"simulation": "rev-vdW-DF2's at 525 °C", "outcome": "self-limited growth, with solid C favoured", "its last cycle's balance for each Ir atom, to two figures, without traces but with side reactions, which an endless supply of gas can make huge": "24 IrF6(g) + 100000 CH3CH2I(g) → Ir(s) + 1.5 IrF5(g) + 22 IrF4(g) + 16 CH2CHI(g) + 98000 C2H4(g) + 2200 C2H2(g) + 43000 H2(g) + 40000 I2(g) + 9.6 CH4(g) + 51 HF(g) + 19000 HI(g) + 0.074 F(g) + 630 I(g)", "doubt": "For its gases to leave at 525 °C, the model's crowding has to weaken their binding: I2's by at least 1.3 eV. On a real face they may stay, or react in another way.", "route": "One closed route along that cycle's net flows, for one unit of Ir. Others run beside it, so its net reaction needn't be the balance. On balance this route takes up no H2.", "net": {"reaction": "IrF6(g) + 3 CH3CH2I(g) → Ir(s) + 3 C2H2(g) + 6 HF(g) + 3 HI(g)", "electronic energy, and free energy at 200, 300 and 400 °C with each gas at 1 bar, in eV": {"rev-vdW-DF2": [3.83, -2.39, -3.52, -4.66], "r²SCAN+rVV10": [4.67, -1.56, -2.69, -3.83], "optB88-vdW": [4.09, -2.14, -3.27, -4.41], "RPBE": [3.25, -2.97, -4.1, -5.24]}, "agreement": "The functionals agree on the sign at 300 °C, where they differ by up to 1.41 eV, or 42% of its mean size.", "by_other_methods": {"about": "Enthalpy at 298 K, partly from measurement. The gases and the solid's free atoms are in each method, in Gaussians, with rev-vdW-DF2's vibrations. The atoms condense by their elements' measured enthalpies of sublimation (CRC Handbook, 2000), and a compound forms from its elements in rev-vdW-DF2. It has no spin–orbit coupling, whose lowering of a heavy atom would put deposition further downhill. No rate or simulation uses it. Against the tabulated enthalpies of 12 reductions of gaseous halides and oxides by H₂, the mean absolute error was 0.46 eV (20% of the mean size) in ωB97M-V, 0.55 (23%) in ωB97M(2) and 0.35 (15%) in CCSD(T). So ωB97M-V missed our pass mark (0.5 eV and 15%). On the 26 reactions by which the slabs' methods were checked, the mean absolute error was 0.72 eV (21% of the mean size) in ωB97M-V, 0.85 (25%) in ωB97M(2) and 0.32 (9.4%) in CCSD(T). On the 3 that burn ligands, the mean absolute error was 1.68 eV (2.7% of the mean size) in ωB97M-V, 1.68 (2.7%) in ωB97M(2) and 0.32 (2.1%) in CCSD(T) (on the 1 that gave a value). No scored case had Rh or Ir.", "enthalpy_at_25_°C_eV": {"CCSD(T)": 0.42, "ωB97M-V": 1.09, "ωB97M(2)": 1.48}}}, "doses": [{"dose": "IrF6", "sum": "IrF6(g) → Ir(s) + 6 F*", "steps": [{"step": "IrF6(g) → IrF6*", "rev-vdW-DF2": [-2.34, 0.0, 3.7, 3.6, 3.6], "r²SCAN+rVV10": [-2.91, 0.0, 3.7, 3.6, 3.6], "optB88-vdW": [-2.52, 0.0, 3.7, 3.6, 3.6], "RPBE": [-1.21, 0.0, 3.7, 3.6, 3.6]}, {"step": "IrF6* → IrF5* + F*", "rev-vdW-DF2": [-0.72, 0.17, 10.6, 10.9, 11.2], "r²SCAN+rVV10": [-0.82, 0.16, 10.8, 11.1, 11.3], "optB88-vdW": [-0.66, 0.18, 10.5, 10.8, 11.1], "RPBE": [-0.29, 0.47, 7.4, 8.3, 8.9], "bonds_at_the_saddle": "Ir–F 2.58 Å", "log10_prefactor": 12.4}, {"step": "IrF5* → IrF4* + F*", "note": "In DFT further bonds parted beyond its top.", "rev-vdW-DF2": [-0.33, 0.43, 8.4, 9.2, 9.8], "r²SCAN+rVV10": [-0.21, 0.5, 7.7, 8.6, 9.3], "optB88-vdW": [-0.36, 0.43, 8.4, 9.2, 9.8], "RPBE": [-0.42, 0.43, 8.4, 9.2, 9.8], "bonds_at_the_saddle": "Ir–F 2.54 Å", "log10_prefactor": 13.0}, {"step": "IrF4* → IrF3* + F*", "rev-vdW-DF2": [-0.56, 0.3, 9.2, 9.8, 10.1], "r²SCAN+rVV10": [-0.58, 0.27, 9.5, 10.0, 10.4], "optB88-vdW": [-0.51, 0.33, 8.9, 9.5, 9.9], "RPBE": [-0.63, 0.32, 8.9, 9.5, 9.9], "bonds_at_the_saddle": "Ir–F 2.14 Å", "log10_prefactor": 12.4}, {"step": "IrF3* → IrF2* + F*", "rev-vdW-DF2": [0.24, 0.56, 7.6, 8.6, 9.3], "r²SCAN+rVV10": [0.44, 0.71, 5.9, 7.2, 8.2], "optB88-vdW": [0.26, 0.57, 7.5, 8.5, 9.3], "RPBE": [0.02, 0.43, 9.0, 9.8, 10.3], "bonds_at_the_saddle": "Ir–F 2.69 Å", "log10_prefactor": 13.5}, {"step": "IrF2* → IrF* + F*", "rev-vdW-DF2": [-0.33, 0.14, 10.7, 10.9, 11.1], "r²SCAN+rVV10": [-0.38, 0.14, 10.7, 11.0, 11.2], "optB88-vdW": [-0.32, 0.13, 10.8, 11.0, 11.2], "RPBE": [-0.25, 0.22, 9.9, 10.3, 10.6], "bonds_at_the_saddle": "Ir–F 2.04 Å", "log10_prefactor": 12.2}, {"step": "IrF* → Ir* + F*", "rev-vdW-DF2": [1.38, 1.38, -1.9, 0.6, 2.4], "r²SCAN+rVV10": [1.44, 1.44, -2.5, 0.1, 2.0], "optB88-vdW": [1.34, 1.34, -1.3, 1.3, 2.9], "RPBE": [1.51, 1.51, -3.3, -0.6, 1.4], "bonds_at_the_saddle": "Ir–F 2.14 Å", "log10_prefactor": 12.8}, {"step": "Ir* → Ir(s)", "reaction_energy_eV": {"rev-vdW-DF2": -1.83, "r²SCAN+rVV10": -1.93, "optB88-vdW": -1.73, "RPBE": -1.72}}]}, {"dose": "CH3CH2I", "sum": "3 CH3CH2I(g) + 6 F* → 3 C2H2(g) + 6 HF(g) + 3 HI(g)", "steps": [{"step": "CH3CH2I(g) → CH3CH2I*", "times": "3", "rev-vdW-DF2": [-1.17, 0.0, 4.8, 4.8, 4.7], "r²SCAN+rVV10": [-1.42, 0.0, 4.8, 4.8, 4.7], "optB88-vdW": [-1.13, 0.0, 4.8, 4.8, 4.7], "RPBE": [-0.15, 0.0, 2.6, 2.5, 2.5]}, {"step": "CH3CH2I* → CH2CH2I* + H*", "times": "3", "note": "In DFT further bonds parted beyond its top.", "rev-vdW-DF2": [-0.15, 0.22, 11.4, 11.6, 11.8], "r²SCAN+rVV10": [-0.26, 0.23, 11.3, 11.6, 11.8], "optB88-vdW": [-0.14, 0.24, 11.2, 11.5, 11.7], "RPBE": [0.1, 0.29, 10.6, 11.0, 11.3], "bonds_at_the_saddle": "C–H 1.19 Å", "log10_prefactor": 13.5}, {"step": "CH2CH2I* → C2H4* + I*", "times": "3", "rev-vdW-DF2": [-1.45, 0.04, 13.0, 13.1, 13.1], "r²SCAN+rVV10": [-1.58, 0.04, 13.0, 13.1, 13.1], "optB88-vdW": [-1.37, 0.1, 12.7, 12.8, 12.9], "RPBE": [-1.31, 0.13, 12.3, 12.5, 12.7], "bonds_at_the_saddle": "C–I 2.62 Å", "log10_prefactor": 13.4}, {"step": "C2H4* → CH2CH* + H*", "times": "3", "rev-vdW-DF2": [-0.17, 0.28, 10.9, 11.2, 11.4], "r²SCAN+rVV10": [-0.25, 0.2, 11.7, 11.8, 12.0], "optB88-vdW": [-0.08, 0.4, 9.6, 10.1, 10.5], "RPBE": [-0.06, 0.39, 9.7, 10.2, 10.6], "bonds_at_the_saddle": "C–H 1.48 Å", "log10_prefactor": 13.6}, {"step": "CH2CH* → C2H2* + H*", "times": "3", "rev-vdW-DF2": [-0.35, 0.32, 10.6, 11.1, 11.4], "r²SCAN+rVV10": [-0.48, 0.21, 11.8, 12.0, 12.2], "optB88-vdW": [-0.29, 0.42, 9.5, 10.2, 10.6], "RPBE": [-0.29, 0.38, 10.0, 10.5, 10.9], "bonds_at_the_saddle": "C–H 1.37 Å", "log10_prefactor": 13.8}, {"step": "C2H2* → C2H2(g)", "times": "3", "rev-vdW-DF2": [3.06, 3.06, -14.7, -9.2, -5.3], "r²SCAN+rVV10": [3.38, 3.38, -18.1, -12.0, -7.7], "optB88-vdW": [2.89, 2.89, -13.0, -7.7, -4.0], "RPBE": [2.31, 2.31, -6.8, -2.6, 0.3], "log10_prefactor": 17.7}, {"step": "F* + H* → HF*", "times": "6", "rev-vdW-DF2": [0.08, 0.58, 7.2, 8.2, 8.9], "r²SCAN+rVV10": [0.24, 0.68, 6.2, 7.3, 8.1], "optB88-vdW": [0.11, 0.63, 6.7, 7.8, 8.5], "RPBE": [-0.15, 0.62, 6.9, 7.9, 8.6], "bonds_at_the_saddle": "F–H 1.31 Å", "log10_prefactor": 13.3}, {"step": "HF* → HF(g)", "times": "6", "rev-vdW-DF2": [0.17, 0.17, 11.9, 12.1, 12.2], "r²SCAN+rVV10": [0.22, 0.22, 11.3, 11.6, 11.7], "optB88-vdW": [0.19, 0.19, 11.7, 11.9, 12.0], "RPBE": [0.03, 0.03, 13.0, 13.1, 13.1], "log10_prefactor": 13.5}, {"step": "H* + I* → HI*, with no saddle by assumption", "times": "3", "note": "Many starts of HI* fell apart as they relaxed on the learned potential PET-MAD, so the simulation lets it split and rejoin with no saddle, beside any path that has one. DFT didn't test that.", "reaction_energy_eV": {"rev-vdW-DF2": 1.79, "r²SCAN+rVV10": 2.01, "optB88-vdW": 1.71, "RPBE": 1.63}}, {"step": "HI* → HI(g)", "times": "3", "rev-vdW-DF2": [0.71, 0.71, 7.5, 8.7, 9.5], "r²SCAN+rVV10": [0.86, 0.86, 5.9, 7.3, 8.3], "optB88-vdW": [0.7, 0.7, 7.6, 8.8, 9.5], "RPBE": [0.08, 0.08, 13.0, 13.1, 13.1], "log10_prefactor": 14.9}]}]}, "competing_reactions": {"fastest_steps_of_each_reactant_and_ligand": {"IrF6*": [{"step": "IrF6* → IrF5* + F*", "values": "as above"}, {"step": "IrF6* + H* → IrF5* + HF*", "note": "Its top is the highest of several saddles.", "rev-vdW-DF2": [-0.64, 0.9, 3.7, 5.2, 6.3], "r²SCAN+rVV10": [-0.58, 1.02, 2.3, 4.1, 5.4], "optB88-vdW": [-0.56, 0.95, 3.1, 4.7, 5.9], "RPBE": [-0.44, 1.21, 0.3, 2.5, 4.0], "bonds_at_the_saddle": "Ir–F 2.13 Å, F–H 1.30 Å", "log10_prefactor": 13.1}, {"step": "IrF6* → IrF6(g)", "rev-vdW-DF2": [2.34, 2.34, -8.3, -4.1, -1.2], "r²SCAN+rVV10": [2.91, 2.91, -14.4, -9.1, -5.5], "optB88-vdW": [2.52, 2.52, -10.2, -5.7, -2.6], "RPBE": [1.21, 1.21, 3.7, 5.8, 7.3], "log10_prefactor": 16.5}], "CH3CH2I*": [{"step": "CH3CH2I* → C2H5* + I*", "note": "In DFT further bonds parted beyond its top.", "rev-vdW-DF2": [-1.28, 0.21, 11.5, 11.7, 11.9], "r²SCAN+rVV10": [-1.45, 0.22, 11.3, 11.6, 11.8], "optB88-vdW": [-1.26, 0.23, 11.2, 11.5, 11.7], "RPBE": [-1.07, 0.28, 10.7, 11.1, 11.3], "bonds_at_the_saddle": "C–I 2.57 Å", "log10_prefactor": 13.5}, {"step": "CH3CH2I* → CH2CH2I* + H*", "values": "as above"}, {"step": "CH3CH2I* → CH3CH2I(g)", "rev-vdW-DF2": [1.17, 1.17, 4.3, 6.4, 7.8], "r²SCAN+rVV10": [1.42, 1.42, 1.7, 4.2, 5.9], "optB88-vdW": [1.13, 1.13, 4.8, 6.7, 8.1], "RPBE": [0.15, 0.15, 13.0, 13.1, 13.1], "log10_prefactor": 16.7}], "H2*": [{"step": "H2* + F* → HF* + H*", "note": "Its lowest proposed path had no saddle. Any further barrier is the height of a pose on that path over the lowest one.", "rev-vdW-DF2": [-0.87, 0.0, 13.0, 13.1, 13.1], "r²SCAN+rVV10": [-0.95, 0.0, 13.0, 13.1, 13.1], "optB88-vdW": [-0.78, 0.0, 13.0, 13.1, 13.1], "RPBE": [-0.93, 0.02, 12.8, 12.9, 13.0], "log10_prefactor": 13.1}, {"step": "H2* → H2(g)", "rev-vdW-DF2": [0.05, 0.05, 11.1, 11.0, 11.0], "r²SCAN+rVV10": [0.06, 0.06, 11.0, 10.9, 10.9], "optB88-vdW": [0.06, 0.06, 11.0, 10.9, 10.9], "RPBE": [-0.02, 0.0, 11.8, 11.6, 11.5], "log10_prefactor": 11.4}, {"step": "H2* → 2 H*", "rev-vdW-DF2": [-0.96, 0.06, 10.7, 10.8, 10.9], "r²SCAN+rVV10": [-1.18, 0.0, 11.3, 11.3, 11.3], "optB88-vdW": [-0.88, 0.07, 10.6, 10.7, 10.8], "RPBE": [-0.77, 0.16, 9.6, 9.9, 10.1], "bonds_at_the_saddle": "H–H 0.76 Å", "log10_prefactor": 11.3}]}, "the_precursor_alone": {"about": "One dose and purge of the precursor on the clean face at 400 °C, in rev-vdW-DF2's simulation.", "gases_given_off_less_taken_up_per_nm2": {"IrF6(g)": -7.8, "IrF4(g)": 7.7, "IrF5(g)": 0.0058}, "left_on_each_nm2": {"F*": 16}, "one_of_its_routes": "IrF6(g) → IrF4(g) + 2 F*", "steps": [{"step": "IrF6(g) → IrF6*", "values": "as above"}, {"step": "IrF6* → IrF5* + F*", "values": "as above"}, {"step": "IrF5* → IrF4* + F*", "values": "as above"}, {"step": "IrF4* → IrF4(g)", "rev-vdW-DF2": [2.69, 2.69, -10.9, -6.0, -2.7], "r²SCAN+rVV10": [2.98, 2.98, -13.9, -8.6, -4.8], "optB88-vdW": [2.75, 2.75, -11.5, -6.6, -3.1], "RPBE": [1.31, 1.31, 3.8, 6.1, 7.7], "log10_prefactor": 17.6}]}, "by_thermodynamics": {"about": "Each reactant's most favourable overall reaction by itself or with the film, whatever its rate, among the calculated solids and this network's gases, by rev-vdW-DF2's free energy at 300 °C.", "IrF6": "none", "CH3CH2I": {"reaction": "CH3CH2I(g) → C(s) + CH4(g) + HI(g)", "electronic energy, and free energy at 200, 300 and 400 °C with each gas at 1 bar, in eV": {"rev-vdW-DF2": [-0.24, -0.93, -1.03, -1.14], "r²SCAN+rVV10": [-0.23, -0.91, -1.02, -1.12], "optB88-vdW": [-0.24, -0.92, -1.03, -1.14], "RPBE": [-0.18, -0.86, -0.97, -1.08]}, "agreement": "The functionals agree on the sign at 300 °C, where they differ by up to 0.06 eV, or 6% of its mean size."}, "H2": "none"}, "decomposition_in_the_gas": {"method": "Single points in Gaussian bases in our DFT code, on PBE0-D3(BJ) structures, for the single steps that a search with the learned potential OrbMol-v2 found likeliest. Saddles have transition-state theory's rates, and bonds that break without one a ceiling, from rejoining at every collision. The rates are for 10 Pa of the vapour in 100 Pa of N2, and are forward ones alone, so less is lost where the products rejoin. Surfaces, chains and routes of several steps aren't counted, and can be far faster. Against 5 measured rates of silanes' and aluminium alkyls' eliminations at high pressure, the rates were off by a mean factor of 18.1 in ωB97M-V, 19.8 in PBE0-D3(BJ) and 86.0 in r²SCAN-D4. As free-energy barriers, in ωB97M-V, 8 differences between them of over 0.2 eV (0.68 on average) were 29% off, and 100% had the right sign. So ωB97M-V missed our pass mark (tenfold, with differences under 50% off and 85% right in sign). No transition metal's rate was checked, nor the slowing at low pressure. These rates aren't in the simulation.", "IrF6": {"fastest_at_400_°C": "IrF6 → IrF5 + F", "log10 of a ceiling on the calculated channels' forward rate per second at 200, 300 and 400 °C": {"ωB97M-V": [-12.5, -7.4, -4.0], "PBE0-D3(BJ)": [-14.9, -9.2, -5.4], "r²SCAN-D4": [-21.1, -14.2, -9.4], "ωB97M(2)": [-13.8, -8.3, -4.7], "CCSD(T)": [-13.4, -8.0, -4.5]}}, "CH3CH2I": {"fastest_at_400_°C": "CH3CH2I → C2H5 + I", "log10 of a ceiling on the calculated channels' forward rate per second at 200, 300 and 400 °C": {"ωB97M-V": [-9.1, -5.1, -2.4], "PBE0-D3(BJ)": [-9.4, -5.3, -2.5], "r²SCAN-D4": [-8.0, -4.2, -1.5], "ωB97M(2)": [-10.2, -6.0, -3.1], "CCSD(T)": [-10.0, -5.8, -3.0]}}, "H2": {"fastest_at_400_°C": "H2 → 2 H", "log10 of a ceiling on the calculated channels' forward rate per second at 200, 300 and 400 °C": {"ωB97M-V": [-39.8, -31.6, -25.8], "PBE0-D3(BJ)": [-38.0, -30.1, -24.5], "r²SCAN-D4": [-39.4, -31.3, -25.6], "ωB97M(2)": [-39.8, -31.6, -25.8], "CCSD(T)": [-40.2, -31.9, -26.1]}}}}, "simulated_growth": {"about": "Simulated every 25 °C. Growth is the metal's atoms a nm² in the last cycle, and counts from 0.15. It's unlimited, as in chemical vapour deposition, if it's over 30 or if a dose of the precursor by itself still deposits over a quarter as much after 200 to 1,900 s of it, on the shared steps, which lack any traps or routes that this cycle's add. That deposit may then still be changing, by tenfold or more. What one reactant deposits otherwise is named at about that share, and etching is a net loss of the metal. Such rates assume an endless supply of gas. Self-limited growth needn't be saturated, since the cycle may clear the residues that stop a reactant by itself. A window is where growth is self-limited, the metal's share of the deposit is within 9 at.% of the film's, the precursor doesn't go on depositing with its residues, and no foreign solid is named. One is named only if it's favoured at the end of every dose (in unlimited growth, of the precursor's), among the elements and the incomplete set of compounds, nearly all binary, that were calculated. The face also has to hold over one atom a nm² of each of its foreign elements, even if only in whole ligands, so a solid may be favoured within a window too. Of several, the one that gains most for each of its atoms is named, though another may be more stable. Where the cycles swing, and no solid passes that test in all of them, one that passes it in over half of them is named. All four functionals put every checked deposition from a halide, a carbonyl or RuO4 too far uphill, by about half of its enthalpy's mean size, so a lack of growth, or etching, may be false even where they agree.", "doubt": "IrF4 leaves as fast as its vapour pressure in the model allows at 50 to 75 °C in r²SCAN+rVV10; 50 °C in optB88-vdW. That rate is an upper bound, and the pressure can be several powers of ten off, so any etching, onset or end of growth there is unsure. Up to 400 °C the film is etched as IrF4 in only some functionals (350 to 400 °C in RPBE), so that may be their error. Whether the film grows up to 400 °C in rev-vdW-DF2 is reversed if a metal atom can join or leave the film with one halogen, as at a kink.", "rev-vdW-DF2": {"outcomes": {"50 °C": "no growth of Ir", "75 °C": "no growth of Ir, with solid C favoured", "100 to 125 °C": "no growth of Ir", "150 to 200 °C": "no growth of Ir, with solid C favoured", "225 to 450 °C": "no growth of Ir", "475 to 500 °C": "no growth of Ir, with solid C favoured", "525 to 650 °C": "self-limited growth, with solid C favoured"}, "°C": [100, 150, 200, 250, 300, 350, 400], "Ir in a cycle": [0, 0, 0, 0, 0, 0, 0.0056], "Ir from the precursor alone": [0, 0, 0, 0, 0, 0, 0], "where_the_layer_swings_from_cycle_to_cycle_so_that_the_last_ones'_mean_is_given": "75 and 300 to 450 °C", "at_400_°C_where_the_cycles_give_no_growth": {"left_on_each_nm2": {"I*": 2.9, "C*": 1.2}}}, "r²SCAN+rVV10": {"outcomes": {"50 to 525 °C": "no growth of Ir", "550 to 650 °C": "self-limited growth"}, "°C": [100, 150, 200, 250, 300, 350, 400], "Ir in a cycle": [0, 0, 0, 0, 0, 0, 0], "Ir from the precursor alone": [0, 0, 0, 0, 0, 0, 0], "where_the_layer_swings_from_cycle_to_cycle_so_that_the_last_ones'_mean_is_given": "375 to 450 °C", "at_400_°C_where_the_cycles_give_no_growth": {"left_on_each_nm2": {"I*": 3.9, "C*": 0.18}}}, "optB88-vdW": {"outcomes": {"50 °C": "no growth of Ir, with solid C favoured", "75 to 100 °C": "no growth of Ir", "125 °C": "no growth of Ir, with solid C favoured", "150 to 200 °C": "no growth of Ir", "225 °C": "no growth of Ir, with solid C favoured", "250 to 425 °C": "no growth of Ir", "450 °C": "no growth of Ir, with solid C favoured", "475 to 550 °C": "self-limited growth, with solid C favoured", "575 to 600 °C": "self-limited growth", "625 °C": "no growth of Ir", "650 °C": "etching"}, "°C": [100, 150, 200, 250, 300, 350, 400], "Ir in a cycle": [0, 0, 0, 0, 0, 0, 0.019], "Ir from the precursor alone": [0, 0, 0, 0, 0, 0, 0], "where_the_layer_swings_from_cycle_to_cycle_so_that_the_last_ones'_mean_is_given": "300 to 425 °C", "at_400_°C_where_the_cycles_give_no_growth": {"left_on_each_nm2": {"I*": 2.6, "C*": 0.95}}}, "RPBE": {"outcomes": {"50 to 325 °C": "no growth of Ir", "350 to 525 °C": "etching, with solid C favoured", "550 to 650 °C": "etching"}, "°C": [100, 150, 200, 250, 300, 350, 400], "Ir in a cycle": [0, 0, 0, 0, 0, -0.56, -2.6], "Ir from the precursor alone": [0, 0, 0, 0, 0, -0.47, -4.4], "where_the_layer_swings_from_cycle_to_cycle_so_that_the_last_ones'_mean_is_given": "375 °C", "at_325_°C_where_the_cycles_give_no_growth": {"left_on_each_nm2": {"C*": 0.97}}}, "rev-vdW-DF2, if every adsorbate crowds every other": {"50 to 475 °C": "no growth of Ir", "500 to 600 °C": "self-limited growth", "625 to 650 °C": "self-limited growth, with solid C favoured"}, "rev-vdW-DF2, if a metal atom can join or leave the film with one halogen, as at a kink": {"50 °C": "self-limited growth", "75 °C": "self-limited growth, with solid C favoured", "100 to 125 °C": "self-limited growth", "150 to 200 °C": "self-limited growth, with solid C favoured", "225 to 650 °C": "etching, with solid C favoured"}}, "one_simulated_cycle": {"about": "Cycle 3 of rev-vdW-DF2's simulation at 525 °C, on each nm². Only the largest amounts are given.", "doses": [{"dose": "IrF6", "gases_given_off_less_taken_up": {"IrF6(g)": -6.8, "IrF4(g)": 6.1, "IrF5(g)": 0.43, "F(g)": 0.017}, "left_after_its_purge": {"F*": 14, "I*": 0.86, "C2*": 0.66}}, {"dose": "CH3CH2I", "gases_given_off_less_taken_up": {"CH3CH2I(g)": -28000, "C2H4(g)": 28000, "H2(g)": 12000, "I2(g)": 11000, "HI(g)": 5400, "C2H2(g)": 620, "I(g)": 180}, "left_after_its_purge": {"I*": 4.1, "C*": 3.8, "C2*": 1.2}}, {"dose": "H2", "gases_given_off_less_taken_up": {"H2(g)": -9.2, "HI(g)": 3.2, "CH4(g)": 2.7, "C2H4(g)": 1.1, "C2H2(g)": 0.0069}, "left_after_its_purge": {"C*": 1.3, "I*": 0.86}}]}, "simulated_window_up_to_400_°C": {"rev-vdW-DF2": "none", "r²SCAN+rVV10": "none", "optB88-vdW": "none", "RPBE": "none", "agreement": "No functional has one.", "rev-vdW-DF2, if every adsorbate crowds every other": "none", "rev-vdW-DF2, if a metal atom can join or leave the film with one halogen, as at a kink": "50 and 100 to 125 °C"}}